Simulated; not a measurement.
{"formula": "MgAg2Sb", "space_group": "I4/mmm", "property": "electric field gradients and quadrupole couplings", "method": {"name": "r²SCAN", "program": "dft", "known_error": "In our tests on 74 crystals, 83 quadrupole couplings of various elements lay typically 10% from the measured ones, and within 25% four times in five, though small ones can be far off."}, "notes": ["The gradients are for atoms at rest. Vzz is the tensor's principal value of largest size. A coupling is the size of eQVzz/h, for the isotope's tabulated quadrupole moment Q (Stone, IAEA, INDC(NDS)-0833, 2021).", "Spin–orbit coupling is left out, which can move the gradients at and beside Sb. In our tests it moved some heavy elements' by next to nothing, and Bi's in Bi₂Se₃ by over half."], "caution": "Some of these results are doubtful; see the notes after them.", "values": {"sites": {"Mg": {"Vzz_1e21_V_per_m2": -0.24, "asymmetry": 0.0, "isotope": "25Mg", "quadrupole_coupling_size_MHz": 1.18, "highest_NQR_line_MHz": 0.353}, "Ag": {"Vzz_1e21_V_per_m2": 1.17, "asymmetry": 0.0}, "Sb": {"Vzz_1e21_V_per_m2": 29.2, "asymmetry": 0.0, "Vzz_axis": "along c", "isotope": "121Sb", "quadrupole_coupling_size_MHz": 384, "highest_NQR_line_MHz": 115}}}, "structure": {"cell": {"a": 4.234, "c": 8.926}, "sites": [["Mg", "2a", 0, 0, 0], ["Ag", "4d", 0, 0.5, 0.25], ["Sb", "2b", 0, 0, 0.5]], "relaxed_in": "r²SCAN", "starting_structure": "a calculated one from the Alexandria database"}, "ground_state": {"method": "r²SCAN", "program": "dft", "energy_above_hull_meV_per_atom": 138, "magnetic_order": "none"}, "notes_on_the_results": {"notes": ["By Löwdin's projections, Sb's p orbital along the axis of Vzz holds 1.25 electrons, and the two across it 1.52 each on average. These counts move charge from anions to cations, so they compare only between sites with like neighbours, and to about 0.03 electron. In our tests such counts followed large changes of a gradient, but not always those of about 10%.", "At Mg and Ag, a coarser mesh of k-points may change the gradient by up to a quarter, or by 0.04 × 10²¹ V/m² where it is small."]}, "run_times": {"this_property": ["r²SCAN single point with electric field gradients (4 atoms, 12,800 k-points): 21 s on 16 vCPUs (Intel Xeon).", "r²SCAN single point with electric field gradients (4 atoms, 4,800 k-points): 24 s on 4 vCPUs (Intel Xeon).", "r²SCAN single point (4 atoms, 3,200 k-points): 35 s on 4 vCPUs (Intel Xeon).", "Together these used 9.5 vCPU-minutes."]}}